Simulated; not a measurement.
{"formula": "BaAg2BS4", "space_group": "I-42m", "property": "electric field gradients and quadrupole couplings", "method": {"name": "r²SCAN", "program": "dft", "known_error": "In our tests on 74 crystals, 83 quadrupole couplings of various elements lay typically 10% from the measured ones, and within 25% four times in five, though small ones can be far off."}, "notes": ["The gradients are for atoms at rest. Vzz is the tensor's principal value of largest size. A coupling is the size of eQVzz/h, for the isotope's tabulated quadrupole moment Q (Stone, IAEA, INDC(NDS)-0833, 2021)."], "caution": "Some of these results are doubtful; see the notes after them.", "values": {"sites": {"Ag": {"Vzz_1e21_V_per_m2": 7.41, "asymmetry": 0.0}, "Ba": {"Vzz_1e21_V_per_m2": -2.79, "asymmetry": 0.0, "isotope": "137Ba", "quadrupole_coupling_size_MHz": 15.9, "highest_NQR_line_MHz": 7.96}, "B": {"Vzz_1e21_V_per_m2": 0.19, "asymmetry": 0.0, "Vzz_axis": "along c", "isotope": "11B", "quadrupole_coupling_size_MHz": 0.184, "highest_NQR_line_MHz": 0.092}, "S": {"Vzz_1e21_V_per_m2": -11.8, "asymmetry": 0.13, "isotope": "33S", "quadrupole_coupling_size_MHz": 19.8, "highest_NQR_line_MHz": 9.91}}}, "structure": {"cell": {"a": 6.545, "c": 7.692}, "sites": [["Ag", "4d", 0, 0.5, 0.25], ["Ba", "2a", 0, 0, 0], ["B", "2b", 0, 0, 0.5], ["S", "8i", 0.1746, 0.1746, 0.3627]], "relaxed_in": "r²SCAN", "starting_structure": "a calculated one from the Alexandria database"}, "ground_state": {"method": "r²SCAN", "program": "dft", "energy_above_hull_meV_per_atom": 16, "magnetic_order": "none"}, "notes_on_the_results": {"notes": ["By Löwdin's projections, B's p orbital along the axis of Vzz holds 0.76 electrons, and the two across it 0.78 each on average. These counts move charge from anions to cations, so they compare only between sites with like neighbours, and to about 0.03 electron. In our tests an imbalance of under 0.2 electron followed the gradient poorly.", "At Ag, Ba and S, a coarser mesh of k-points may change the gradient by up to a quarter, or by 0.04 × 10²¹ V/m² where it is small."]}, "run_times": {"this_property": ["r²SCAN single point with electric field gradients (8 atoms, 2,400 k-points): 17 s on 16 vCPUs (AMD EPYC).", "r²SCAN single point with electric field gradients (8 atoms, 11×11×11 k-mesh): 27 s on 4 vCPUs (AMD EPYC).", "r²SCAN single point (8 atoms, 8×8×8 k-mesh): 28 s on 4 vCPUs (AMD EPYC).", "Together these used 8.2 vCPU-minutes."]}}